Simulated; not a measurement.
{"formula": "K3LiCd2F9", "space_group": "P-3m1", "property": "electric field gradients and quadrupole couplings", "method": {"name": "r²SCAN", "program": "dft", "known_error": "In our tests on 74 crystals, none a known magnet or with a U, 83 quadrupole couplings lay typically 10% from the measured ones, but small ones can be far off, and in four salts with nearly degenerate d orbitals Fe's Mössbauer splittings were mostly 1.6 to 3 times too large."}, "notes": ["The gradients are for atoms at rest. Vzz is the tensor's principal value of largest size. A coupling is the size of eQVzz/h, for the isotope's tabulated quadrupole moment Q (Stone, IAEA, INDC(NDS)-0833, 2021). A site's number counts its element's sites in the structure's order.", "The gradients are those of the magnetic state, whose order, uneven filling of the orbitals or slight distortion can give a site a gradient or an asymmetry that the structure's symmetry forbids. Where it makes a site's atoms differ, the largest is given. An NQR line leaves out the hyperfine field of that order, which would split it.", "The remaining notes are on the crystal's structure and ground state.", "Without a U, r²SCAN can turn an insulating oxide or halide with moments into a metal.", "r²SCAN can give a metal moments that are too large, or that the real one lacks, and can choose the wrong order."], "caution": "Some of these results are doubtful; see the notes after them.", "values": {"sites": {"K1": {"Vzz_1e21_V_per_m2": -1.08, "asymmetry": 0.0, "isotope": "39K", "quadrupole_coupling_size_MHz": 1.57, "highest_NQR_line_MHz": 0.785}, "K2": {"Vzz_1e21_V_per_m2": 0.81, "asymmetry": 0.0, "isotope": "39K", "quadrupole_coupling_size_MHz": 1.17, "highest_NQR_line_MHz": 0.587}, "Li": {"Vzz_1e21_V_per_m2": -0.01}, "Cd": {"Vzz_1e21_V_per_m2": 0.32, "asymmetry": 0.0}, "F1": {"Vzz_1e21_V_per_m2": 12.8, "asymmetry": 0.02}, "F2": {"Vzz_1e21_V_per_m2": 9.79, "asymmetry": 0.0}}}, "structure": {"cell": {"a": 5.92, "c": 7.346}, "sites": [["K", "1a", 0, 0, 0], ["K", "2d", "1/3", "2/3", 0.3524], ["Li", "1b", 0, 0, 0.5], ["Cd", "2d", "1/3", "2/3", 0.8195], ["F", "3e", 0.5, 0, 0], ["F", "6i", 0.1599, 0.8401, 0.6611]], "relaxed_in": "r²SCAN", "starting_structure": "a calculated one from the Alexandria database"}, "ground_state": {"method": "r²SCAN", "program": "dft", "energy_above_hull_meV_per_atom": 19, "magnetic_order": "ferromagnetic", "kind_of_order_is_decided_in_this_method": false}, "notes_on_the_results": {"notes": ["At K1, K2, Cd, F1 and F2, a coarser mesh of k-points may change the gradient by up to a quarter, or by 0.04 × 10²¹ V/m² where it is small.", "At Li the asymmetry comes out as 0.00, with Vzz along c, and 7Li's coupling and highest NQR line as 0.013 and 0.006 MHz. Only Vzz is given as a value, and it shows only that the gradient is near zero, since in a metal so small a one may be mostly the k-mesh's noise.", "The remaining notes are on the crystal's structure and ground state.", "The magnetic order is undecided, since a rougher run with opposed spins, which are slight within the atomic spheres, ended near or below parallel spins and wasn't followed up.", "The ground state's Fermi level lies about 0.2 eV below a gap of about 5.1 eV, with 1 hole between them for every 15 atoms."]}, "run_times": {"this_property": ["r²SCAN single point with electric field gradients, 2 runs (15 atoms, spin-polarised): 27 s (525 k-points) and 50 s (972 k-points) on 16 vCPUs (Intel Xeon)."]}}